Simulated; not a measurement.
{"formula": "Ba2InO3F", "space_group": "P4/nmm", "property": "point defect", "of": {"defect": "S on F's site"}, "method": {"name": "HSE06 supercell at one k-point, with the atoms held where r²SCAN left them after a search in PBEsol, and corrected for its size", "program": "VASP 6.6.1, with our DFT code for the band gap and the permittivities, and pydefect 0.10.1 for the correction", "known_error": "Only two deep acceptors' levels were checked, which were 0.06 and 0.13 eV deeper than measured; it binds localised holes less deeply than our study in r²SCAN, by up to 2 eV in the widest gaps."}, "notes": ["Charges from +1 to −1 were calculated, in a supercell of 112 atoms whose images lie 11.8 Å apart. There, at one mean-value k-point, away from Γ, VASP relaxed ten defect structures with PBEsol, and then, with r²SCAN, the best at each charge that the defect held. A relaxation stops, often at its first step in the second functional, once it is predicted to gain under 4 meV more in the first or 8 meV in the second, and that gain is counted. One that runs out of steps may have up to 50 meV left. The size correction (after Kumagai and Oba) uses a static permittivity of 15 to 23 by axis.", "Only the nearest neighbours are listed, so longer bonds may be left out.", "The remaining notes are on the crystal's structure and ground state.", "The gap in r²SCAN is typically 20 to 30% too narrow, by our tests."], "caution": "Some of these results are doubtful; see the notes after them.", "structure": {"origin_choice": 2, "cell": {"a": 4.178, "c": 13.923}, "sites": [["Ba", "2c", 0.25, 0.25, 0.1021], ["Ba", "2c", 0.25, 0.25, 0.3801], ["In", "2c", 0.25, 0.25, 0.7663], ["O", "2c", 0.25, 0.25, 0.9179], ["O", "4f", 0.75, 0.25, 0.2591], ["F", "2c", 0.25, 0.25, 0.5743]], "relaxed_in": "r²SCAN", "starting_structure": "a calculated one from the Materials Project"}, "values": {"host_band_gap_eV": 3.62, "stable_charges": [0, -1], "further_charges_may_be_stable": true, "transition_levels": [{"charges": "0/-1", "above_valence_band_eV": null, "below_conduction_band_eV": null}]}, "ground_state": {"method": "r²SCAN", "program": "our DFT code", "energy_above_hull_meV_per_atom": 0, "magnetic_order": "none"}, "notes_on_the_results": {"notes": ["VASP then ran HSE06 on two of the defect's structures and on the perfect cell, with the atoms held. Those are the states that were stable in r²SCAN or might become so, and the hybrid hasn't tested any other charge. The valence-band top is the perfect cell's highest level, moved by r²SCAN's step from its k-point to the true top, and the gap of 3.6 eV is HSE06's by our DFT code.", "As the Fermi level rises through the gap, the defect's charge goes from 0 to −1. (0/−1) isn't settled: at a charge of 0, the study in r²SCAN, with self-interaction taken out, traps its hole, and the hybrid binds it less than that study does, and by under 0.6 eV if at all, on a structure from that study. It isn't known whether the defect can turn positive.", "Counting from the valence-band top, the study from r²SCAN's energies, in the same gap, has (0/−1) at 0.63 eV. That study's energy at a charge of 0 isn't plain r²SCAN's, whose self-interaction tends to spread a carrier. The trapped hole's energy is taken from its orbital, as calculated in the same structure without that carrier.", "At a charge of −1, it has 1 In at 2.62 Å, 5 Ba at 2.88 to 3.08 Å and 4 O at 3.26 Å, where F had 1 In at 2.67 Å, 5 Ba at 2.70 to 3.02 Å and 4 O at 3.12 Å.", "With self-interaction taken out, the study in r²SCAN traps a hole 0.63 eV from the valence-band top, at a charge of 0. Methods can differ by half an eV or more on such a carrier, even on one structure.", "These further numbers aren't settled. A state at a charge of 0 isn't counted, since a carrier is bound less than in r²SCAN with its self-interaction taken out. If it is counted, then by HSE06's own states, at 0 and −1, (0/−1) lies 0.29 eV above the valence-band top.", "No starting structure put a second hole into the first one's distortion, so a state with two may lie lower than any here, which would deepen its level or add one.", "HSE06 often makes so wide a gap too narrow, by a few tenths of an eV or, in the widest, by over 2 eV, so levels may lie further from one edge or both than is given, and one just inside the true gap may be missed."]}, "run_times": {"this_property": ["Our DFT code, r²SCAN single point (14 atoms, 36 k-points): 6 s on 4 vCPUs (AMD EPYC).", "Our DFT code, HSE06 single point with band energies (14 atoms, 36 k-points, bands at 1 k-point): 43 s on 16 vCPUs (AMD EPYC).", "Our DFT code, r²SCAN single point with band energies (14 atoms, 147 k-points, bands at 4 k-points): 11 s on 4 vCPUs (AMD EPYC).", "Our DFT code, r²SCAN DFPT Γ-point phonons, permittivity and Born charges with their ground state (14 atoms, 36 k-points, further k-points of its own for the field's response): 23 s on 16 vCPUs (AMD EPYC).", "pydefect, finite-size charge corrections, 19 runs: 2 to 5 s each on 4 vCPUs (AMD EPYC), summing to 62 s.", "Its runs, timed or not, include those on the perfect crystal, and the semilocal search for the defect's structures."]}}